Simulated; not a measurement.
{"molecule": "WCl4Br", "what": "The cross section and rate for the ionisation of bromotetrachlorotungsten by electrons, with its polarisability, in the gas", "formula": "BrCl4W", "about": "Each species is calculated as one molecule in vacuum, in its lowest form found. Molecules are chosen to fill series, and some have never been made.", "series": ["The ions of MCl4Br, in the gas", "The ions of WCl4X, in the gas", "The ions of WClₙBr, in the gas", "The ions of WCl₅₋ₙBrₙ, in the gas"], "method": {"structure": "The lowest form found of the neutral, a doublet, from starts that the learned potential OrbMol-v2 proposed. It was relaxed in ωB97X-D3(BJ), in PySCF.", "cross_section": "The binary-encounter-Bethe (BEB) model of Kim and Rudd (Phys. Rev. A 50, 3954), a formula with no fitted constant, on the binding and kinetic energies of Hartree–Fock orbitals from PySCF 2.15.1. Those are in def2-TZVP. The level with the largest share (89%) of the orbital that ωB97X-D3(BJ)'s ion lacks is moved to ωB97M-V's vertical ionisation energy, as is any that lies above that, and the others keep Hartree–Fock's energies, which are often too deep. The rates depend strongly on those levels, so they're rougher than the peak. It's the total over all the ions that a collision gives, but leaves out excitation followed by autoionisation. Orbitals of like energies are listed together. Atoms beyond Ne have that basis uncontracted, and SBKJC core potentials, after Huo and Kim (Chem. Phys. Lett. 319, 576). Ionisation from those cores is left out.", "on_G₀W₀'s_levels": "The same sum, on ωB97X-D3(BJ)'s orbitals in that basis, with their binding energies from PySCF's G₀W₀ (density-fitted, by analytic continuation), and with no level moved. Each estimates a band of the photoelectron spectrum, without spin–orbit coupling, though beyond about 20 eV a real band often breaks up into satellites. Levels that DFT puts deeper than 40 eV only keep DFT's energies, and are marked so. A level's make-up is Löwdin's, in the free atoms' orbitals. Each spin has levels of its own, which only roughly stand for the ion's multiplets.", "dipole_and_polarisability": "ωB97M-V without its VV10 term, in PySCF, with all electrons in x2c-TZVPPall and diffuse functions. The polarisability is the electronic part alone, from the dipole in small static fields."}, "checks_against_measurements": ["On 1 measured peak cross section of a transition metal's compound, BEB on Hartree–Fock's levels is off by 0.30 Å² (2.0%), but that is too few to judge. BEB on G₀W₀'s levels is off by 9.7%.", "The rates, and the cross sections away from the peak, aren't checked.", "On 23 measured first photoelectron bands of transition metals' compounds (mostly closed shells), G₀W₀ is off by a mean of 0.25 eV (2.6%) and at most 0.7 eV, which passes the limit of 5% that was set beforehand. Their deeper levels aren't checked.", "On 16 measured polarisabilities (of hydrides, halides, three metallocenes and OsO4), ωB97M-V is off by a mean of 0.31 Å³ (3.6%), which passes the limit of 6% that was set beforehand, as do its trends. It had no case like this one, so this counts as unchecked."], "vertical_ionisation_energy_eV": {"ωB97M-V": 8.89, "PBE0-D3(BJ)": 8.58, "r²SCAN-D4": 8.31, "B2GP-PLYP-D3(BJ)": 8.35, "CCSD(T)": 8.58}, "Hartree–Fock_orbitals_[binding_eV,kinetic_eV,electrons]": [[11.1, 39.5, 1, "moved to the ionisation energy"], [11.4, 22.4, 1], [11.8, 22.7, 1], [12.2, 21.1, 2], [12.3, 25.2, 3], [12.7, 25.8, 3], [12.9, 22.2, 2], [14.3, 22.2, 6], [15.0, 22.7, 2], [15.2, 24.7, 1], [15.7, 21.7, 2], [16.0, 27.6, 3], [16.3, 26.5, 1], [16.8, 25.5, 2], [16.8, 31.4, 1], [29.1, 15.3, 4], [29.9, 15.4, 2], [30.8, 16.0, 3], [31.1, 14.8, 1], [57.1, 50.4, 2], [58.7, 50.2, 2], [59.6, 50.0, 2], [99.0, 36.9, 2]], "BEB_cross_section_Å²": {"10 eV": 0.0856, "12 eV": 0.284, "15 eV": 2.06, "20 eV": 6.86, "30 eV": 13.3, "50 eV": 18.3, "70 eV": 19.3, "100 eV": 18.6, "200 eV": 14.5, "500 eV": 8.39, "1000 eV": 5.05}, "its_peak": {"eV": 72, "Å²": 19.3}, "BEB_rate_coefficient_for_Maxwellian_electrons_m³_per_s": {"kT = 2 eV": {"value": 3.3e-16, "with_the_methods'_highest_and_lowest_ionisation_energies": [3.3e-16, 3.8e-16]}, "kT = 3 eV": {"value": 3.1e-15, "with_the_methods'_highest_and_lowest_ionisation_energies": [3.1e-15, 3.3e-15]}, "kT = 5 eV": {"value": 2.3e-14, "with_the_methods'_highest_and_lowest_ionisation_energies": [2.3e-14, 2.4e-14]}, "kT = 10 eV": {"value": 1.3e-13, "with_the_methods'_highest_and_lowest_ionisation_energies": [1.3e-13, 1.3e-13]}}, "on_G₀W₀'s_levels": {"G₀W₀_levels_[binding_eV,kinetic_eV,electrons,make-up]": [[8.7, 42.8, 1, "50% W 5d, 36% Cl 3p"], [10.6, 22.8, 1, "60% Br 4p, 40% Cl 3p"], [10.9, 22.7, 1, "62% Br 4p, 38% Cl 3p"], [11.3, 22.2, 2, "58% Cl 3p, 41% Br 4p"], [11.3, 25.6, 3, "97% Cl 3p"], [11.7, 26.0, 3, "95% Cl 3p"], [11.9, 22.1, 2, "64% Cl 3p, 34% Br 4p"], [13.1, 22.3, 6, "74% Cl 3p, 21% Br 4p"], [13.6, 21.7, 1, "70% Cl 3p, 20% W 5d"], [13.8, 25.1, 2, "35% Cl 3p, 32% Br 4p"], [14.1, 26.2, 1, "46% W 5d, 43% Cl 3p"], [14.2, 22.6, 2, "72% Cl 3p, 28% W 5d"], [14.5, 27.8, 4, "66% Cl 3p, 23% W 5d"], [15.2, 25.8, 2, "73% Cl 3p"], [24.6, 15.2, 2, "70% Br 4s, 20% Cl 3s"], [24.8, 15.6, 4, "82% Cl 3s"], [25.8, 16.0, 3, "89% Cl 3s"], [26.1, 14.9, 1, "81% Cl 3s"], [52.2, 50.2, 4, "98% W 5p", "DFT's"], [52.8, 50.1, 2, "98% W 5p", "DFT's"], [88.3, 37.4, 2, "98% W 5s", "DFT's"]], "BEB_cross_section_Å²": {"10 eV": 0.102, "12 eV": 0.669, "15 eV": 3.63, "20 eV": 9.49, "30 eV": 16.7, "50 eV": 22.0, "70 eV": 22.8, "100 eV": 21.7, "200 eV": 16.6, "500 eV": 9.49, "1000 eV": 5.68}, "its_peak": {"eV": 67, "Å²": 22.8}, "BEB_rate_coefficient_for_Maxwellian_electrons_m³_per_s": {"kT = 2 eV": 5.5e-16, "kT = 3 eV": 4.8e-15, "kT = 5 eV": 3.3e-14, "kT = 10 eV": 1.7e-13}, "agreement": "Its first level, at 8.68 eV, is 1% below ωB97M-V's vertical ionisation energy without its spin–orbit shift. Its peak is 18% above that on Hartree–Fock's levels, and its rate at kT = 3 eV is 54% above theirs."}, "in_ωB97M-V": {"dipole_moment_D": 0.26, "mean_polarisability_Å³": 19.6}, "atoms_in_ωB97X-D3(BJ)_Å": "W 0.000 0.000 0.000; Cl 0.346 1.571 -1.541; Cl 2.242 -0.504 0.005; Cl -2.238 0.520 0.033; Cl -0.490 -2.134 -0.405; Br 0.162 0.657 2.278", "run_times": ["ωB97X-D3(BJ) relaxations of a neutral species, with its vibrations, and its single points in four functionals and with spin–orbit coupling, and its ions at that structure, its Hartree–Fock orbitals and its dipole in small fields, in PySCF (6 atoms): 2,847 s on 8 vCPUs (AMD EPYC).", "ωB97X-D3(BJ) single points of a neutral and its cation, with the neutral's Hartree–Fock orbitals and G0W0 levels, in PySCF (6 atoms): 186 s on 8 vCPUs (Intel Xeon)."]}